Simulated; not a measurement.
{"formula": "CuHg2InS4", "space_group": "Pmn2_1", "property": "a calculation that gave no result", "of": {"calculation": "the electrons' response", "settings": {"functional": "hse06"}}, "method": {"name": "the electrons' response in HSE06, for the crystal as relaxed in r²SCAN", "program": "dft"}, "notes": ["The remaining notes are on the crystal's structure and ground state.", "The ground state's two gaps alone don't show whether spin–orbit coupling has inverted the bands.", "r²SCAN puts Cu's and Ag's filled d levels too high, so such a compound's gap is typically 0.6 to 1.1 eV too narrow, and can close."], "structure": {"cell": {"a": 8.022, "b": 7.059, "c": 6.648}, "sites": [["Cu", "2a", 0, 0.1621, 0], ["Hg", "4b", 0.2488, 0.3318, 0.4942], ["In", "2a", 0, 0.8377, 0.4979], ["S", "2a", 0, 0.1577, 0.6538], ["S", "2a", 0, 0.8601, 0.1239], ["S", "4b", 0.2359, 0.3202, 0.1069]], "relaxed_in": "r²SCAN", "starting_structure": "a calculated one from the Alexandria database"}, "ground_state": {"method": "r²SCAN", "program": "dft", "energy_above_hull_meV_per_atom": 15, "magnetic_order": "none"}, "notes_on_the_results": {"notes": ["The hybrid's run starts from a semilocal one with whole bands filled, and that did not reach self-consistency, as can happen where it has no gap."]}, "run_times": {"this_calculation": ["HSE06 single point (16 atoms, 24 k-points): 32 s on 16 vCPUs (AMD EPYC).", "HSE06 DFPT permittivity and Born charges with their ground state, with its SCF unconverged, 2 runs (16 atoms, 24 k-points): 39 to 56 s each on 32 vCPUs (AMD EPYC).", "Together these used 59 vCPU-minutes."]}}